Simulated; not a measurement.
{"formula": "CoNi", "space_group": "Pmmn", "property": "relaxed structure and formation energy", "method": {"name": "r²SCAN", "program": "dft", "known_error": "On magnetic metals in our tests, it missed measured formation enthalpies by 0.08 eV per atom and volumes by 2% on average. Its competing phases and elements may have used any of our builds. Put on one zero, their energies agreed within 0.13 meV per atom in nine of ten, but about one magnetic run in fifty ended in another state."}, "notes": ["A learned potential took the relaxation's first steps, and DFT finished it. No distortion of lower symmetry was looked for, except any that an order of spins or orbitals brings, so the crystal may be unstable against one.", "The hull is built from a list of measured and predicted phases of these elements, in the same method. Most of those were relaxed by a learned potential and then loosely by DFT, which in a few left the potential's cell as it was.", "In our tests the cohesive energies of 22 transition metals missed by 0.4 eV per atom on average, and a compound carries its elements' errors in proportion.", "The states at the Fermi level are averaged over about 0.1 eV.", "A label such as Co1 counts that element's sites, in the structure's order.", "The formation energy is relative to ferromagnetic fcc Co (lower in r²SCAN than its usual form) and ferromagnetic fcc Ni.", "r²SCAN puts the magnetic metals Cr, Fe and Co too low in energy beside many of their compounds, so one that has been made can seem unstable, most of all where that element is among its competing phases. In our tests, the formation energies of CoSb, Co₂P, Zr₂Co, HfCo₂, FeGe, FeSi and Cr₃Si lay about 0.1 to 0.2 eV per atom above measured ones, but those of Pt's alloys with Cr or Fe (CrPt₃, FePt, FePt₃ and Fe₃Pt) lay about as far below.", "r²SCAN can give a metal moments that are too large, or that the real one lacks, and can choose the wrong order."], "values": {"formation_energy_eV_per_atom": -0.011, "energy_above_hull_meV_per_atom": 13, "cohesive_energy_eV_per_atom": 4.7, "band_gap_eV": 0.0, "states_at_fermi_level_per_eV_per_atom": 0.63, "unenhanced_sommerfeld_coefficient_mJ_per_K2_per_mol_of_atoms": 1.48, "density_g_per_cm3": 9.22, "volume_Å3_per_atom": 10.59, "magnetic_order": "ferromagnetic", "kind_of_order_is_decided_in_this_method": true, "net_moment_μB_per_formula_unit": 2.59, "dimensions_of_bonding": 3, "is_polar": false, "nearest_neighbours_Å": {"Co–Co": 2.43, "Ni–Ni": 2.44, "Co–Ni": 2.45}, "neighbours": {"Co1": "8 Ni (4 at 2.45, 2 at 2.48 and 2 at 2.49 Å) and 4 Co (2 at 2.46 and 2 at 2.47 Å) [anticuboctahedron]", "Co2": "5 Co at 2.43 to 2.53 Å and 7 Ni at 2.45 to 2.49 Å [anticuboctahedron]", "Ni1": "4 Ni (2 at 2.45 and 2 at 2.47 Å) and 8 Co (4 at 2.46 and 4 at 2.48 Å) [anticuboctahedron]", "Ni2": "5 Ni at 2.44 to 2.50 Å and 7 Co (4 at 2.45 and 3 at 2.49 Å) [anticuboctahedron]"}, "lowest_mixture_of_other_formulas": [{"formula": "Co3Ni", "space_group": "P6_3/mmc", "share_of_atoms": 0.609, "formation_energy_eV_per_atom": -0.021, "structure_is_from": "the Materials Project"}, {"formula": "CoNi8", "space_group": "I4/mmm", "share_of_atoms": 0.391, "formation_energy_eV_per_atom": -0.007, "structure_is_from": "Alexandria"}], "energy_above_that_mixture_meV_per_atom": 4}, "measured": ["Measured on CoNi (alloy, Fm-3m): saturation moment per atom 1.235 μB (magnetic induction).", "Measured on Co0.5Ni0.5 (alloy, fcc, Fm-3m): saturation moment per atom 1.173 μB (298 K).", "Measured on NiCo (Fm-3m): saturation moment per atom 1.2 μB (extrapolated to 0 K and infinite field, magnetic induction)."], "structure": {"origin_choice": 2, "cell": {"a": 4.008, "b": 7.489, "c": 4.233}, "sites": [["Co", "2a", 0.25, 0.25, 0.0762], ["Co", "4e", 0.25, 0.081, 0.5758], ["Ni", "2b", 0.25, 0.75, 0.5795], ["Ni", "4e", 0.25, 0.583, 0.0759]], "relaxed_in": "r²SCAN", "before_relaxation": {"source": "a calculated one from the Alexandria database", "space_group": "Pmmn", "origin_choice": 2, "cell": {"a": 4.042, "b": 7.52, "c": 4.299}, "sites": [["Co", "2a", 0.25, 0.25, 0.0796], ["Co", "4e", 0.25, 0.0829, 0.5789], ["Ni", "2b", 0.25, 0.75, 0.5836], ["Ni", "4e", 0.25, 0.5823, 0.0807]]}}, "notes_on_the_results": {"notes": ["The crystal lies 13 meV per atom above another structure of this formula, one from our own calculations in space group Pmma. That structure has a formation energy of −0.024 eV per atom and 10.6 Å³ per atom, and is listed with 4 atoms in its primitive cell. On its own mesh of k-points, that structure's gap is zero in r²SCAN."]}, "run_times": {"relaxation_and_ground_state": ["The learned potential PET-OMat, first guess at the structure, which DFT may not use (12 atoms): 10 s on 4 vCPUs (AMD EPYC).", "r²SCAN single point, 17 runs (12 atoms): from 18 s (280 k-points, light settings) to 1.7 min (280 k-points, spin-polarised, light settings) on 4 vCPUs (Intel Xeon), summing to 16 min.", "r²SCAN single point, 27 runs (spin-polarised): from 9 s (24 atoms, 144 k-points, light settings) to 67 s (24 atoms, 360 k-points) on 16 vCPUs, summing to 9.4 min.", "r²SCAN relaxation, 4 runs (spin-polarised): from 14 s (12 atoms, 320 k-points, 6 steps) to 86 s (24 atoms, 160 k-points, 7 steps) on 16 vCPUs, summing to 3.4 min.", "r²SCAN single point with band energies (12 atoms, 720 k-points, bands at 296 k-points, spin-polarised): 36 s on 16 vCPUs (Intel Xeon).", "Together these used 4.6 vCPU-hours."]}}